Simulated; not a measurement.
{"formula": "K4Mg3VF12", "space_group": "Im-3m", "property": "magnetocrystalline anisotropy and orbital moments", "method": {"name": "r²SCAN with spin–orbit coupling, by second variation with a local stand-in for r²SCAN's exchange–correlation kernel in the spins' response", "program": "dft", "known_error": "We haven't tested its orbital moments against measurements."}, "notes": ["These values belong to the calculated collinear order, which may well not be the real one, and another order would have others.", "The crystal and its order are cubic, so to second order in the coupling no direction is favoured. The fourth-order constant that is left isn't calculated.", "Orbital moments are means over a site's atoms, within atomic spheres, in second variation, and positive where parallel to the atom's spin.", "The finest k-mesh has 32 points, with 146 empty bands and a smearing of 0.05 eV.", "The remaining notes are on the crystal's structure and ground state.", "In our tests on five chlorides and bromides, the gap in r²SCAN with a U was up to 1.5 eV too narrow. We have tested no fluoride, whose gap may be several eV too narrow.", "r²SCAN+U can choose the wrong magnetic order, or give one to a crystal that really has none."], "caution": "The crystal's structure or ground state is in some doubt; see the notes after the results.", "values": {"anisotropy_constant_MJ_per_m3": null, "spin_magnetisation_T": 0.13, "orbital_moments_μB": {"spins along a": {"V": -0.025}}}, "structure": {"cell": {"a": 8.038}, "sites": [["K", "8c", 0.25, 0.25, 0.25], ["Mg", "6b", 0, 0.5, 0.5], ["V", "2a", 0, 0, 0], ["F", "12d", 0.25, 0, 0.5], ["F", "12e", 0.2567, 0, 0]], "relaxed_in": "r²SCAN+U (U = 1 eV on V)", "starting_structure": "a calculated one from the Alexandria database"}, "ground_state": {"method": "r²SCAN+U", "program": "dft", "energy_above_hull_meV_per_atom": 2, "magnetic_order": "ferromagnetic", "kind_of_order_is_decided_in_this_method": false}, "notes_on_the_results": {"notes": ["Spin–orbit coupling is added to the collinear state by second variation. In r²SCAN the spin moments within atomic spheres are V 2.25 μB. This calculation leaves out the U, so its moments and gap differ from the ground state's. Without spin–orbit coupling, and on a rough k-mesh, the gap is about 2.7 eV.", "The remaining notes are on the crystal's structure and ground state.", "The magnetic order is undecided, since the lowest states are too close to rank with confidence.", "The gap depends on the order: in r²SCAN+U and on the same k-points, another state, with opposed spins and no net moment, has a gap that is 0.08 eV wider."]}, "run_times": {"this_property": ["r²SCAN single point with force-theorem magnetic anisotropy (20 atoms, 32 k-points, spin-polarised): 54 s on 4 vCPUs (Intel Xeon)."]}}